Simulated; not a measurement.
{"formula": "Hf3FeRh2GaAl2", "space_group": "Imm2", "property": "magnetic ground state among collinear orders", "method": {"name": "r²SCAN", "program": "dft", "known_error": "On metals of V to Ni other than oxides and halides in our tests, it told rightly whether a magnet has a net moment or is an antiferromagnet in 82 of 96, made strong magnets' net moments 14% too large on average, and gave moments to 13 of 22 that have no magnetic order. Its competing phases and elements may have used any of our builds. Put on one zero, their energies agreed within 0.13 meV per atom in nine of ten, but about one magnetic run in fifty ended in another state."}, "notes": ["The moments are spins alone, and a site's is that within a sphere whose radius is about 0.4 of its atom's shortest bond.", "A label such as Rh2 counts that element's sites, in the structure's order.", "The values with spin–orbit coupling rest on a further run, with no atom moved and the spins started along c. All the others leave it out.", "Moments that are too large can reverse the polarisation's sign, as they do in iron.", "r²SCAN puts the magnetic metals Cr, Fe and Co too low in energy beside many of their compounds, so one that has been made can seem unstable, most of all where that element is among its competing phases.", "In our tests r²SCAN made most magnetic metals' net moments too large, a few by over half. A weak moment can be several times too large, and even a large one may not be real."], "caution": "Some of these results are doubtful; see the notes after them.", "structure": {"cell": {"a": 6.396, "b": 12.612, "c": 7.32}, "sites": [["Hf", "4c", 0.2491, 0, 0], ["Hf", "8e", 0.2462, 0.1912, 0.4163], ["Fe", "4c", 0.2013, 0, 0.6099], ["Rh", "4d", 0, 0.1715, 0.1071], ["Rh", "4d", 0, 0.334, 0.6065], ["Ga", "2a", 0, 0, 0.3245], ["Ga", "2b", 0, 0.5, 0.8537], ["Al", "4d", 0, 0.1425, 0.7529], ["Al", "4d", 0, 0.3741, 0.2386]], "relaxed_in": "r²SCAN", "starting_structure": "a calculated one from the Open Quantum Materials Database"}, "values": {"magnetic_order": "ferromagnetic", "kind_of_order_is_decided_in_this_method": false, "net_moment_μB_per_formula_unit": 1.99, "magnetisation_T": 0.16, "site_moments_μB": {"Fe": 2.14, "Rh2": -0.05, "Rh1": -0.06}, "spin_polarisation_at_fermi_level_percent": -59, "with_spin_orbit": {"sizes_of_spin_moments_μB": {"Fe": 2.13}, "net_spin_moment_μB_per_formula_unit": 1.95}, "without_it_on_the_same_k_points": {"sizes_of_spin_moments_μB": {"Fe": 2.14}, "net_spin_moment_μB_per_formula_unit": 1.96}, "list_of_orders_from_another_structure_or_filling": [{"order": "spins opposed in all of the Fe–Fe pairs at 3.26 Å and half at 7.23 Å", "energy_meV_per_magnetic_atom": -95}, {"order": "spins opposed in all of the Fe–Fe pairs at 3.26 Å and all at 7.23 Å", "energy_meV_per_magnetic_atom": -93}, {"order": "spins opposed in half of the Fe–Fe pairs at 3.26 Å and half at 7.23 Å", "energy_meV_per_magnetic_atom": -81}, {"order": "spins opposed in all of the Fe–Fe pairs at 3.26 Å and none at 7.23 Å", "energy_meV_per_magnetic_atom": -70}, {"order": "parallel spins", "energy_meV_per_magnetic_atom": 0}]}, "ground_state": {"method": "r²SCAN", "program": "dft", "energy_above_hull_meV_per_atom": 63}, "notes_on_the_results": {"notes": ["By their coarse meshes of k-points, the list's energies can be several meV off.", "The runs in the list of orders had another structure, spin state or filling of the orbitals than the ground state, so their energies don't measure the coupling of its spins.", "The polarisation is averaged over about 0.1 eV, and is negative since it favours the minority spin.", "The crystal's relaxation began in space group Amm2 with 9 atoms in the primitive cell, and didn't keep that symmetry.", "The magnetic order is undecided, since an order that lay near or below parallel spins in rougher runs has no final run on this structure. The values are for the lowest that has one.", "This is the lowest state found from 23 collinear starts. The list's distances and energies, per Fe, are from rougher runs with fewer k-points, on one structure from earlier in the search, far from the final one. With the two compared states relaxed and with the full k-points, the best other state (spins opposed in half of the pairs at 3.26 Å and half at 7.23 Å) lies 52 meV per Fe higher. The list leaves out further states, from −53 up.", "Parallel spins gain 154 meV per Fe by a distortion that changes the crystal's symmetry, to which an opposed order led.", "Another order, which lay 70 meV per Fe below parallel spins in the rougher runs, has no final run on this state's structure. So their lead may be smaller."]}}